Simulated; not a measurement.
{"formula": "ZnSc6Se3S2", "space_group": "C2/m", "property": "relaxed structure and formation energy", "method": {"name": "r²SCAN", "program": "dft", "known_error": "On compounds other than oxides and halides in our tests, it missed measured formation enthalpies by 0.06 eV per atom and volumes by 1.6% on average. Its competing phases and elements may have used any of our builds. Put on one zero, their energies agreed within 0.13 meV per atom in nine of ten, but about one magnetic run in fifty ended in another state."}, "notes": ["A learned potential took the relaxation's first steps, and DFT finished it. No distortion of lower symmetry was looked for, except any that an order of spins or orbitals brings, so the crystal may be unstable against one.", "The hull is built from a list of measured and predicted phases of these elements, in the same method. Most of those were relaxed by a learned potential and then loosely by DFT, which in a few left the potential's cell as it was.", "In our tests the cohesive energies of 22 transition metals missed by 0.4 eV per atom on average, and a compound carries its elements' errors in proportion.", "The states at the Fermi level are averaged over about 0.1 eV.", "A label such as Sc1 counts that element's sites, in the structure's order.", "Our list of phases has no other structure of this formula, so none was compared."], "values": {"formation_energy_eV_per_atom": -1.674, "energy_above_hull_meV_per_atom": 45, "cohesive_energy_eV_per_atom": 4.93, "band_gap_eV": 0.0, "states_at_fermi_level_per_eV_per_atom": 0.37, "unenhanced_sommerfeld_coefficient_mJ_per_K2_per_mol_of_atoms": 0.87, "density_g_per_cm3": 4.52, "volume_Å3_per_atom": 19.48, "magnetic_order": "none", "dimensions_of_bonding": 3, "is_polar": false, "nearest_neighbours_Å": {"Zn–Sc": 2.62, "Sc–S": 2.63, "Sc–Se": 2.75}, "neighbours": {"Zn": "6 Sc at 2.62 Å [octahedron]", "Sc1": "1 Zn at 2.62 Å, 2 S at 2.63 Å, 3 Se (2 at 2.76 and 1 at 2.77 Å) and 3 Sc (2 at 3.64 and 1 at 3.65 Å)", "Sc2": "1 Zn at 2.62 Å, 2 S at 2.64 Å, 3 Se at 2.75 Å and 3 Sc (2 at 3.64 and 1 at 3.66 Å)", "Se1": "6 Sc (4 at 2.75 and 2 at 2.77 Å)", "Se2": "6 Sc (4 at 2.75 and 2 at 2.76 Å)", "S": "6 Sc (2 at 2.63 and 4 at 2.64 Å)"}, "lowest_mixture_of_other_formulas": [{"formula": "Sc2SeS", "space_group": "P6_3/mmc", "share_of_atoms": 0.667, "formation_energy_eV_per_atom": -2.017, "structure_is_by_analogy": true}, {"formula": "ScSe", "space_group": "P6_3/mmc", "share_of_atoms": 0.167, "formation_energy_eV_per_atom": -1.836, "structure_is_by_analogy": true}, {"formula": "ScZn", "space_group": "Pm-3m", "share_of_atoms": 0.167, "formation_energy_eV_per_atom": -0.407, "structure_is_from": "the Materials Project"}], "energy_above_that_mixture_meV_per_atom": 45}, "structure": {"cell": {"a": 6.571, "b": 11.369, "c": 6.63, "beta": 109.25}, "sites": [["Zn", "2a", 0, 0, 0], ["Sc", "4i", 0.2546, 0, 0.7681], ["Sc", "8j", 0.2435, 0.166, 0.2333], ["Se", "2d", 0, 0.5, 0.5], ["Se", "4h", 0, 0.1677, 0.5], ["S", "4g", 0, 0.3338, 0]], "relaxed_in": "r²SCAN", "before_relaxation": {"source": "a calculated one from the Alexandria database", "space_group": "C2/m", "cell": {"a": 6.587, "b": 11.396, "c": 6.638, "beta": 109.29}, "sites": [["Zn", "2a", 0, 0, 0], ["Sc", "4i", 0.2598, 0, 0.7683], ["Sc", "8j", 0.2462, 0.1687, 0.2348], ["Se", "2d", 0, 0.5, 0.5], ["Se", "4h", 0, 0.1658, 0.5], ["S", "4g", 0, 0.3336, 0]]}}, "notes_on_the_results": {"notes": ["Through its 3 Se and 2 S, each Sc shares edges with 8 Sc, and corners with 9 Sc (Sc–S/Se–Sc 86 to 180°). That count leaves out Zn.", "The formation energy is relative to hcp Zn, hcp Sc (ferromagnetic in r²SCAN, unlike the real metal; the moments lower that metal by about 40 meV per Sc atom), trigonal Se and orthorhombic S₈.", "The ScSe in the mixture lies 33 meV per atom below a measured form, which is in space group Fm-3m (COD 1537916).", "No lower state came from starting with parallel spins."]}, "run_times": {"relaxation_and_ground_state": ["The learned potential PET-MAD, first guess at the structure, which DFT may not use (12 atoms): 13 s on 4 vCPUs (AMD EPYC).", "r²SCAN single point, 2 runs (12 atoms): 14 s (135 k-points, light settings) and 17 s (36 k-points, spin-polarised) on 4 vCPUs (AMD EPYC).", "r²SCAN single point, 3 runs (12 atoms): from 6 s (135 k-points, spin-polarised, light settings) to 12 s (448 k-points) on 16 vCPUs (AMD EPYC), summing to 29 s.", "r²SCAN relaxation, 2 runs (12 atoms): 19 s (192 k-points, 5 steps) and 25 s (448 k-points, 4 steps) on 16 vCPUs (AMD EPYC).", "r²SCAN single point with band energies (12 atoms, 192 k-points, bands at 276 k-points): 15 s on 16 vCPUs (AMD EPYC).", "Together these used 26 vCPU-minutes."]}}